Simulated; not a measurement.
{"formula": "NaCuHf2Se5", "space_group": "Cmcm", "property": "effective masses", "method": {"name": "r²SCAN without spin–orbit coupling or phonons, as the bare bands' conductivity masses, averaged over each edge's carriers at 300 K", "program": "The DFT code and BoltzTraP2 26.3.1", "known_error": "In our tests against HSE06 with spin–orbit coupling, r²SCAN's mean masses were 8% off for the electrons of 12 semiconductors and 13% off for the holes of nine, which were mostly too light."}, "notes": ["A carrier's mass is the harmonic mean over directions.", "The distance to the next band is the least at one k-point, among the states within 0.1 eV of the edge.", "Coordinates of k are in the reciprocal axes of the conventional cell.", "The remaining notes are on the crystal's structure and ground state.", "r²SCAN puts Cu's and Ag's filled d levels too high, so such a compound's gap is typically 0.6 to 1.1 eV too narrow, and can close."], "values": {"electron_mass_mₑ": 0.66, "electron_masses_by_direction_mₑ": {"along a": 0.24, "along c": 3.6, "along b": 20}, "electron_density_of_states_mass_mₑ": 1.9, "effective_density_of_conduction_states_at_300_K_per_cm3": 6.8e+19, "conduction_bottom_at": "zone-boundary point k = (0, 1, 0)", "distance_to_the_next_conduction_band_eV": 0.0, "hole_mass_mₑ": 0.46, "hole_masses_by_direction_mₑ": {"along a": 0.2, "along c": 0.69, "along b": 10}, "hole_density_of_states_mass_mₑ": 0.95, "effective_density_of_valence_states_at_300_K_per_cm3": 2.3e+19, "valence_top_at": "Γ", "distance_to_the_next_valence_band_eV": 0.21}, "structure": {"cell": {"a": 3.795, "b": 13.787, "c": 16.299}, "sites": [["Na", "4c", 0, 0.0292, 0.25], ["Cu", "4c", 0, 0.3159, 0.25], ["Hf", "8f", 0, 0.2127, 0.599], ["Se", "4c", 0, 0.7038, 0.25], ["Se", "8f", 0, 0.1576, 0.0586], ["Se", "8f", 0, 0.4181, 0.1307]], "relaxed_in": "r²SCAN", "starting_structure": "a measured one from the Crystallography Open Database"}, "ground_state": {"method": "r²SCAN", "program": "dft", "energy_above_hull_meV_per_atom": 0, "magnetic_order": "none"}, "run_times": {"this_property": ["r²SCAN single point with band energies, 6 runs (18 atoms, 54 k-points): from 20 s (bands at 48 k-points) to 46 s (bands at 320 k-points) on 16 vCPUs (AMD EPYC), summing to 3.4 min.", "BoltzTraP2, band interpolation and Boltzmann transport (18 atoms, 7 bands, 548 irreducible k-points): 26 s on 4 vCPUs (AMD EPYC).", "Together these used 56 vCPU-minutes."]}}